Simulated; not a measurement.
{"formula": "PuAgSn", "space_group": "P6_3/mmc", "property": "Mössbauer parameters", "of": {"nucleus": "119Sn"}, "method": {"name": "r²SCAN", "program": "dft", "known_error": "In our tests its isomer shifts missed 27 measured ones by 0.12 mm/s on average, and its splittings were typically a quarter off, and too large for tin(II)."}, "notes": ["The parameters are for atoms at rest. Velocities are for the γ ray of 23.87 keV. The splitting has the sign of eQVzz, for the excited level's tabulated quadrupole moment Q of −132 mb (Stone, IAEA, INDC(NDS)-0833, 2021).", "The hyperfine field rests on the calculated magnetic order, leaves out its orbital and dipolar parts, and isn't given as a value. At Sb in Pd₂MnSb it was 15% too large (Phys. Rev. C 13, OSTI 7362589).", "The isomer shift is against CaSnO₃ or SnO₂, from the density at the nucleus by a straight line that is fitted to the measured shifts of 27 sites. How well it ranks similar crystals hasn't been tested.", "Spin–orbit coupling is left out, which can move the gradients at and beside Pu and Sn. In our tests it moved some heavy elements' by next to nothing, and Bi's in Bi₂Se₃ by over half.", "The gradients are those of the magnetic state, whose order, uneven filling of the orbitals or slight distortion can give a site a gradient or an asymmetry that the structure's symmetry forbids.", "The remaining notes are on the crystal's structure and ground state.", "A partly filled 5f shell has several states in r²SCAN, and a calculation can end in one that is up to 0.1 eV per atom above the lowest, with another gap and another ranking of the magnetic orders. In our tests, r²SCAN's volumes for metals with moments on plutonium ran from 6% too small to 10% too large.", "The ground state's moments on plutonium are the spins alone, without the orbital moments that spin–orbit coupling brings. The real moments on plutonium, and their order, may be quite different, and in many such metals they vanish.", "DFT can miss strong correlation in the 5f bands of plutonium, so the real states at the Fermi level may be quite different.", "r²SCAN can give a metal moments that are too large, or that the real one lacks, and can choose the wrong order."], "caution": "The crystal's structure or ground state is in some doubt; see the notes after the results.", "structure": {"cell": {"a": 4.975, "c": 6.61}, "sites": [["Pu", "2a", 0, 0, 0], ["Ag", "2c", "1/3", "2/3", 0.25], ["Sn", "2d", "1/3", "2/3", 0.75]], "relaxed_in": "r²SCAN", "starting_structure": "a calculated one from the Open Quantum Materials Database"}, "values": {"sites": {"Sn": {"isomer_shift_mm_per_s": 1.91, "quadrupole_splitting_mm_per_s": -0.94, "Vzz_1e21_V_per_m2": 11.3, "asymmetry": 0, "Vzz_axis": "along c", "contact_hyperfine_field_T": null}}}, "ground_state": {"method": "r²SCAN", "program": "dft", "energy_above_hull_meV_per_atom": 16, "magnetic_order": "ferromagnetic", "kind_of_order_is_decided_in_this_method": false}, "notes_on_the_results": {"notes": ["At Sn the calculation gives a contact hyperfine field of −29.5 T, counted as positive along the crystal's net spin moment.", "By Löwdin's projections, Sn's valence shell holds 1.29 s and 2.90 p electrons, of which the p orbital along the axis of Vzz holds 0.91 electrons, and the two across it 1.00 each on average. These counts move charge from anions to cations, so they compare only between sites with like neighbours, and to about 0.03 electron. In our tests an imbalance of under 0.2 electron followed the gradient poorly. In a few test crystals an s electron was worth about +3.6 mm/s of shift, and a p electron −0.4.", "The remaining notes are on the crystal's structure and ground state.", "The crystal lies 16 meV per atom above another structure of this formula, one built by analogy with a form of CeAgSn, in space group P6_3/mmc too, with much the same sites but 6% larger in volume.", "The magnetic order is undecided, since the lowest states are too close to rank with confidence.", "Spin–orbit coupling takes the ground state's density of states at the Fermi level from 1.20 to 0.96 per eV per atom. So large a change may come from a sharp peak, and is then unreliable."]}, "run_times": {"this_property": ["r²SCAN single point with electric field gradients, 2 runs (6 atoms, spin-polarised): 43 s (1,690 k-points) and 56 s (3,757 k-points) on 16 vCPUs (Intel Xeon).", "r²SCAN single point (6 atoms, 1,152 k-points, spin-polarised): 2.7 min on 4 vCPUs (Intel Xeon).", "Together these used 37 vCPU-minutes."]}}